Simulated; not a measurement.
{"formula": "Co2Rh2IrPt2", "space_group": "C2/m", "property": "Bader charges", "method": {"name": "r²SCAN, with Bader's analysis of the density", "program": "our DFT code", "known_error": "In our tests on over 100 crystals, our DFT code's and VASP's mean charges of an element differed by 0.01 e in the median, and by about 0.3 e at most, in perchlorates, where our DFT code's match a calculation with all the electrons."}, "notes": ["A Bader charge is not an oxidation state: in a salt it's usually smaller, and in an alloy it also counts how the atoms share the space.", "Our own script averages the atoms' charges, and gives any maximum of the density on a bond between two like atoms of a non-metal or metalloid to those atoms.", "Electrons between the atoms, as in an electride, count as an atom's unless the density has a maximum there.", "The values leave out spin–orbit coupling.", "The remaining notes are on the crystal's structure and ground state.", "r²SCAN puts the magnetic metals Cr, Fe and Co too low in energy beside many of their compounds, so one that has been made can seem unstable, most of all where that element is among its competing phases.", "r²SCAN can give a metal moments that are too large, or that the real one lacks, and can choose the wrong order."], "structure": {"cell": {"a": 8.463, "b": 3.804, "c": 5.99, "beta": 97.45}, "sites": [["Co", "4i", 0.2825, 0, 0.8732], ["Rh", "4i", 0.4295, 0, 0.2737], ["Ir", "2a", 0, 0, 0], ["Pt", "4i", 0.1458, 0, 0.4202]], "relaxed_in": "r²SCAN", "starting_structure": "a calculated one from the Alexandria database"}, "values": {"mean_charges_e": {"Co": 0.51, "Rh": -0.01, "Ir": -0.33, "Pt": -0.33}, "mean_basin_volumes_Å3": {"Co": 10.0, "Rh": 13.9, "Ir": 15.9, "Pt": 16.0}}, "ground_state": {"method": "r²SCAN", "program": "our DFT code", "energy_above_hull_meV_per_atom": 79, "magnetic_order": "ferromagnetic"}, "run_times": {"this_property": ["Our DFT code, r²SCAN single point with Bader charges (7 atoms, 960 k-points, spin-polarised): 1.7 min on 16 vCPUs (Intel Xeon)."]}}